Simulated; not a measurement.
{"formula": "SrCaHgAs2", "space_group": "Cmc2_1", "property": "spin–orbit splittings at the band edges", "method": {"name": "r²SCAN with spin–orbit coupling", "program": "dft", "known_error": "In our tests on 11 semiconductors with no atom heavier than tellurium, r²SCAN's split-off energies were typically 5% under the measured ones (in Carrier and Wei, arXiv:cond-mat/0403409), while its gaps are usually too narrow, and its spin splittings have had only one test against measurement (Sakano et al., arXiv:1205.3005)."}, "notes": ["The bands, and so the gap, were made self-consistent with spin–orbit coupling, with no atom moved.", "The remaining notes are on the crystal's structure and ground state.", "Without spin–orbit coupling, a narrow gap in r²SCAN+rVV10 of a compound of Sb, Te, Hg or Tl can be too wide as well as too narrow."], "caution": "Some of these results are doubtful; see the notes after them.", "structure": {"cell": {"a": 4.364, "b": 17.185, "c": 6.976}, "sites": [["Sr", "4a", 0, 0.1973, 0], ["Ca", "4a", 0, 0.0257, 0.3217], ["Hg", "4a", 0, 0.3992, 0.1549], ["As", "4a", 0, 0.1745, 0.5261], ["As", "4a", 0, 0.4394, 0.5364]], "relaxed_in": "r²SCAN+rVV10", "starting_structure": "a calculated one from the Open Quantum Materials Database"}, "values": {"r²SCAN_gap_without_the_coupling_eV": 0.54, "r²SCAN_gap_with_the_coupling_eV": 0.51, "valence_top_at": "Γ", "conduction_bottom_at": "Γ", "valence_spin_splitting_meV": 0, "valence_spin_splitting_coefficient_α_eV_Å": 0.18, "conduction_spin_splitting_meV": 0, "conduction_spin_splitting_coefficient_α_eV_Å": 0.23}, "ground_state": {"method": "r²SCAN+rVV10", "program": "dft", "energy_above_hull_meV_per_atom": 0, "magnetic_order": "none"}, "notes_on_the_results": {"notes": ["Without the coupling, the valence edge at Γ has three levels within 442 meV. With it, the second pair of levels there lies 183 meV lower than the first, and the third 530 meV lower. The closest fit to one threefold level has a split-off energy of 255 meV. That doesn't count as a value, since levels so far apart may be unrelated, and fit by chance.", "Without the coupling, the conduction edge isn't a threefold level that lies clear of the other bands, so it gets no split-off energy.", "Spins at the valence edge: the band's two branches lie within 1 meV of each other. Near Γ they part by 2αk, with a linear coefficient α of 0.18 eV Å across [0 0 1] and next to nothing along it. The spins circle round the point at right angles to k, in Rashba's pattern. Their component along any one axis makes up at most 61% of their squared length, with each direction of k weighted by its splitting squared. But the spin–orbit field that splits the branches keeps less to one axis than the spins do, since they follow it more fully along some axes than along others. The field's share, which is the largest α² over the sum of α² along α's three principal axes, is 53%, and counts as the overall share. Rashba's pattern makes up 99% of the spins' squared length, with the same weights.", "Spins at the conduction edge: the band's two branches lie within 1 meV of each other. Near Γ they part by 2αk, with a linear coefficient α of 0.23 eV Å along [1 0 0] and next to nothing across it. The spins keep mostly to one axis, along [0 1 0]. Their component along it makes up 98% of their squared length, with each direction of k weighted by its splitting squared. Rashba's pattern makes up 64% of the spins' squared length, with the same weights."]}, "run_times": {"this_property": ["r²SCAN single point, 2 runs (10 atoms): 7 s (40 k-points) and 23 s (162 k-points) on 4 vCPUs (AMD EPYC).", "r²SCAN single point with band energies (10 atoms, 120 k-points, bands at 98 k-points): 27 s on 16 vCPUs (Intel Xeon).", "r²SCAN single point with band energies (10 atoms, 120 k-points, bands at 4 k-points): 13 s on 4 vCPUs (AMD EPYC).", "r²SCAN+SOC single point with band energies (10 atoms, 60 k-points, with a search for the band edges over many further k-points): 52 s on 16 vCPUs (Intel Xeon).", "Together these used 24 vCPU-minutes."]}}